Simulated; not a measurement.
{"formula": "BaMnMoO6", "space_group": "P312", "property": "electronic permittivity and Born charges", "method": {"name": "HSE06 perturbation theory, with the ions held, on the structure from r²SCAN+U (U = 1.7 eV on Mn and 2.7 eV on Mo), in its magnetic order", "program": "dft", "known_error": "In our tests of HSE06 on 15 magnetic insulators, beside four in which it gave no value or didn't finish, the electronic permittivity was typically 6% from the measured one, and no crystal's mean error was much over 10%, except in two compounds of Eu, whose values were 20 and 51% too high."}, "notes": ["The indices and the reflectance, at normal incidence, hold well below the gap and above the vibrations, and the polarisability is by Clausius and Mossotti's relation. A single permittivity is a mean over directions, and the single index and the reflectance follow from the mean electronic permittivity. The principal indices are listed lowest first, and the birefringence is their spread.", "Tensors have x along a and y in the plane of a and b, and a Born tensor is that of the atom at its site's listed position, with a row for each direction of the field.", "The structure's stability wasn't tested in HSE06.", "The remaining notes are on the crystal's structure and ground state.", "In our tests on oxides, the gap in r²SCAN with a U missed measured ones by 0.5 eV on average, and was about as often too wide as too narrow.", "r²SCAN+U can choose the wrong magnetic order, or give one to a crystal that really has none."], "caution": "The crystal's structure or ground state is in some doubt; see the notes after the results.", "structure": {"cell": {"a": 5.116, "c": 5.709}, "sites": [["Ba", "1a", 0, 0, 0], ["Mn", "1d", "1/3", "2/3", 0.5], ["Mo", "1f", "2/3", "1/3", 0.5], ["O", "6l", 0.002, 0.3957, 0.311]], "relaxed_in": "r²SCAN+U (U = 1.7 eV on Mn and 2.7 eV on Mo)", "starting_structure": "a calculated one from the Alexandria database"}, "values": {"electronic_permittivity": 4.59, "refractive_index": 2.14, "principal_refractive_indices": [1.827, 2.283, 2.283], "birefringence": 0.456, "reflectance_below_the_gap": 0.132, "electronic_polarisability_Å3_per_formula_unit": 16.8, "electronic_permittivity_tensor": [[5.21, 0, 0], [0, 5.21, 0], [0, 0, 3.34]], "born_charges_e": [{"site": "Ba", "mean": 3.01, "tensor": [[2.58, 0, 0], [0, 2.58, 0], [0, 0, 3.87]]}, {"site": "Mn", "mean": 4.15, "tensor": [[5.47, 0, 0], [0, 5.47, 0], [0, 0, 1.53]]}, {"site": "Mo", "mean": 6.92, "tensor": [[8.46, 0, 0], [0, 8.46, 0], [0, 0, 3.84]]}, {"site": "O", "mean": -2.35, "tensor": [[-3.47, -0.96, 0.66], [-1.37, -2.03, -0.39], [0.52, -0.38, -1.54]]}]}, "ground_state": {"method": "r²SCAN+U", "program": "dft", "energy_above_hull_meV_per_atom": 80, "magnetic_order": "ferromagnetic", "kind_of_order_is_decided_in_this_method": false}, "notes_on_the_results": {"notes": ["The remaining notes are on the crystal's structure and ground state.", "The magnetic order is undecided, since the lowest states are too close to rank with confidence.", "The gap depends on the order: in r²SCAN+U and on the same k-points, another state, with opposed spins and no net moment, has a gap that is 0.08 eV wider."]}, "run_times": {"this_property": ["HSE06 single point (9 atoms, 48 k-points, spin-polarised): 19 s on 16 vCPUs (Intel Xeon).", "HSE06 DFPT permittivity and Born charges with their ground state (9 atoms, 48 k-points, further k-points of its own for the field's response, spin-polarised): 1.7 min on 16 vCPUs (Intel Xeon).", "Together these used 32 vCPU-minutes."]}}